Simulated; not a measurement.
{"formula": "HfAu2Zn3", "space_group": "P6/mmm", "property": "orbital make-up of the electronic states", "method": {"name": "r²SCAN, with Löwdin's projections of the states", "program": "our DFT code", "known_error": "In our tests on 61 crystals, our DFT code and VASP agreed within 0.05 eV on a centre and 1 point on a share nine times in ten, but another choice of orbitals often changes a share by 10 to 60% of itself, and typically moves a centre by 0.1 eV, or by 0.3 for an early metal's d and 0.7 for a metal's p."}, "notes": ["Our DFT code projects the states on free atoms' orbitals, made orthogonal by Löwdin's method, and our own script averages over energy, so counts and shares are approximate.", "A shell's centre is the mean energy of the middle 80% of its filled states, over all its element's atoms, and its marks are the means around their 10% and 90% points. Its count includes its share of the bonds, so a formally empty shell has one too.", "In our tests against measurement (in arXiv:1505.05245 and arXiv:2007.11150), r²SCAN put the d states of Zn and Cd 1.6 to 3.2 eV too high.", "Energies are from the Fermi level, and states are counted down to −12 eV, or −17 for Hf 5d and Zn 3d. A shell may have gaps between its marks, so its centre is a mean and needn't be a level. Weight in a distant band can pull a mark far out, and the centre too.", "Densities of states are of both spins, and are converged to about 5%, except beside narrow peaks and in dips. Those at the Fermi level are averaged over about 0.1 eV, so beside a steep edge they take in its tail.", "These states are calculated without spin–orbit coupling, which would split Au 5d and Hf 5d."], "caution": "Some of these results are doubtful; see the notes after them.", "values": {"filled_shells": {"Hf 5d": {"electrons_per_atom": 3.4, "centre_eV": -2.61, "lower_mark_eV": -7.3, "upper_mark_eV": -0.4}, "Au 5d": {"electrons_per_atom": 9.6, "centre_eV": -5.9, "lower_mark_eV": -7.8, "upper_mark_eV": -4.3}, "Zn 3d": {"electrons_per_atom": 10.0, "centre_eV": -7.99, "lower_mark_eV": -8.7, "upper_mark_eV": -7.0}}, "states_at_the_fermi_level_per_eV_per_atom": 0.31, "mean_states_per_eV_per_atom_in_ranges_from_the_fermi_level": {"−1.5 to 0 eV": 0.35, "−0.3 to 0 eV": 0.28, "0 to 0.3 eV": 0.35, "0 to 1.5 eV": 0.41}, "shares_at_the_fermi_level_percent": {"Hf 5d": 46, "Au 5d": 9, "Zn 3d": 1, "the rest": 45}, "states_at_the_fermi_level_per_eV_per_atom_of_its_element": {"Hf 5d": 0.86, "Au 5d": 0.079, "Zn 3d": 0.006}}, "structure": {"cell": {"a": 5.1, "c": 4.432}, "sites": [["Hf", "1a", 0, 0, 0], ["Au", "2c", "1/3", "2/3", 0], ["Zn", "3g", 0.5, 0, 0.5]], "relaxed_in": "r²SCAN", "starting_structure": "a calculated one from the Alexandria database"}, "ground_state": {"method": "r²SCAN", "program": "our DFT code", "energy_above_hull_meV_per_atom": 77, "magnetic_order": "none"}, "notes_on_the_results": {"notes": ["Within 1.5 eV of the Fermi level the density of states, per eV and atom and averaged over about 0.1 eV, is highest (0.80) at +1.40 eV. Within 1.5 eV of the Fermi level it is lowest (0.25) at −0.40 eV.", "The rest of the states lies in shells that aren't named, such as most elements' outer s, or in no orbital, as between the atoms. At the Fermi level it is so large that the named shells are a poor description. Most metals' empty p shells aren't projected on, so their neighbours' counts and shares take in part of that weight."]}, "run_times": {"this_property": ["Our DFT code, r²SCAN single point with density of states (6 atoms, 8×8×8 k-mesh, 15×15×15 k-mesh for the density of states): 29 s on 4 vCPUs (Intel Xeon)."]}}